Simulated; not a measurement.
{"guest": "O", "face": "Al₃Sc(111)", "about": "O on the face and between the atoms under it. That bears on whether it gathers at the face of a growing film of Al3Sc, or is buried in it. The face was cut from the crystal with a = 4.09 Å, with Al and Sc outermost.", "coverage": "1 O atom in the cell, or 1.1 on each nm²", "method": "Plane-wave PAW DFT in VASP 6.6.1, with its usual datasets at 450 eV. rev-vdW-DF2 made the structures, from the proposals of the learned potential PET-MAD. RPBE, BEEF-vdW and r²SCAN+rVV10 are single points on those, with all lengths scaled to each one's own lattice. The face is an ideal one, in a small cell with no other defect, and energies are electronic unless they say otherwise. The slab is Al54Sc18, 12.0 Å thick with its lowest 24 atoms held, in a cell of 0.87 nm² by 25.3 Å. Its k-mesh is 2×2 shifted for structures and 4×4 shifted for energies, which are extrapolated from a Gaussian smearing of 0.2 eV, and have a dipole correction. The slab's runs have no spin, and each state was tested for a magnet from one start in rev-vdW-DF2. Against rev-vdW-DF2's, lengths are +1.1% in RPBE, +0.1% in BEEF-vdW, -0.3% in r²SCAN+rVV10. A depth is measured from the surface that a ball of radius 4 Å traces as it rolls over the film's nuclei. An atom is on the face where that is negative, shallow down to 2.15 Å, and deep from there to 4.3 Å.", "search": "PET-MAD relaxed 186 starts of the atom, on the face and under it, and found 18 minima that leave the other atoms on their sites. DFT relaxed the lowest few of each zone. A zone's state is the lowest that ended there. Any structure in which whole planes of the film had slid was set aside, even if lower, since these values are for the unfaulted film. PET-MAD then tried 36 bands between near minima, and 48 pushes of the atom. A top is the highest saddle that DFT converged on the lowest route that was found between two states, and was followed down on both sides. A route may begin at any site on the face whose depth is less than −0.8 Å, since moves along the face are taken to be easier. A lower state or route may exist, and a hop this near the face needn't have the bulk's barrier.", "known_errors": ["Our check against measurements, mostly quoted ones, had only lone atoms in pure metals, with no halogen and only two on a lattice site. It added the interstitials' zero-point energies. For the deepest H's energy against the enthalpy of solution in the bulk, in 14 cases (H), rev-vdW-DF2 was off by a mean 0.11 eV (24% of their mean size), and by 21% in the changes between them, which met our mark. The first figure is 42% in RPBE, 52% in BEEF-vdW and 23% in r²SCAN+rVV10. For the face's state against the deepest, beside the enthalpy of segregation, in 15 cases (C, S, Si and H), rev-vdW-DF2 was off by a mean 0.29 eV (23% of their mean size), and by 56% in the changes between them, which missed our mark. The first figure is 25% in RPBE, 25% in BEEF-vdW and 30% in r²SCAN+rVV10. Those on a lattice site were off by 0.70 eV (50%) and 0.75 eV (79%), against measurements that we had marked beforehand as weak.", "For the barriers against measured ones, most of which are of diffusion in the bulk and were set beside the inner hop's, in 15 cases (C, H, N and O), rev-vdW-DF2 was off by a mean 0.24 eV (18% of their mean size), and by 34% in the changes between them, which missed our mark. The first figure is 17% in RPBE, 19% in BEEF-vdW and 19% in r²SCAN+rVV10.", "In random samples, the differences between a case's states and tops moved by a mean 0.01 eV (1% of their mean size) and at most 0.10 eV, in 174 cases, with two more k-points each way in rev-vdW-DF2. Lone atoms' formation energies then moved by a mean 0.01 eV (1% of their mean size) and at most 0.14 eV, in 171 cases. The Bader charges' grid wasn't tested.", "Our DFT code, a second code with its own datasets, differed on the energies between states and tops by a mean 0.02 eV (1% of their mean size) and at most 0.14 eV, in 122 cases, and in r²SCAN+rVV10 by a mean 0.02 eV (1% of their mean size) and at most 0.15 eV, in 122 cases. It didn't repeat the formation energies.", "On lattice sites, a larger slab moved those differences in rev-vdW-DF2 by a mean 0.11 eV (13% of their mean size) and at most 0.53 eV, in 18 cases, and the formation energies by a mean 0.09 eV (5% of their mean size) and at most 0.59 eV, in 20 cases.", "Between the atoms, a larger slab moved those differences in rev-vdW-DF2 by a mean 0.08 eV (4% of their mean size) and at most 0.37 eV, in 9 cases, and the formation energies by a mean 0.05 eV (4% of their mean size) and at most 0.20 eV, in 9 cases.", "With three times the starts, on the same potential, 1 of 119 states and 1 of 15 tops were new or over 0.05 eV lower."], "states": {"on the face": {"formation_energy_eV": {"from": "H2O less H2, in the gas", "rev-vdW-DF2": -2.27, "RPBE": -1.81, "BEEF-vdW": -2.16, "r²SCAN+rVV10": -2.36, "range": "0.55 eV, 26% of their mean size", "signs": "agree"}, "in_rev-vdW-DF2": {"depth_Å": -1.21, "height_over_the_clean_face's_outermost_atoms_Å": 0.82, "nearest_neighbours_Å": {"Al": [1.84, 1.84], "Sc": [2.04]}, "bader_charge_e": -1.62, "largest_move_of_a_film_atom_Å": 0.12, "strain_energy_of_the_film_without_its_guests_on_the_structures_mesh_eV": 0.13, "wavenumbers_cm-1": "379 414 470", "it_and_its_neighbours_Å": "O 0.00 0.00 0.82; Al 1.66 -0.12 0.02; Al -0.94 1.37 0.03; Sc -0.90 -1.56 -0.13"}}, "shallow": {"formation_energy_eV": {"from": "H2O less H2, in the gas", "rev-vdW-DF2": -1.17, "RPBE": -0.52, "BEEF-vdW": -0.87, "r²SCAN+rVV10": -1.1, "range": "0.65 eV, 71% of their mean size", "signs": "agree"}, "energy_over_that_on_the_face_eV": {"rev-vdW-DF2": 1.1, "RPBE": 1.29, "BEEF-vdW": 1.29, "r²SCAN+rVV10": 1.26, "range": "0.19 eV, 15% of their mean size", "signs": "agree"}, "in_rev-vdW-DF2": {"depth_Å": 1.55, "height_over_the_clean_face's_outermost_atoms_Å": -1.83, "nearest_neighbours_Å": {"Al": [1.85, 1.85], "Sc": [2.1, 2.12]}, "bader_charge_e": -1.69, "largest_move_of_a_film_atom_Å": 0.38, "strain_energy_of_the_film_without_its_guests_on_the_structures_mesh_eV": 0.49, "wavenumbers_cm-1": "288 430 508", "it_and_its_neighbours_Å": "O 0.00 0.00 -1.83; Al 0.54 -1.63 -2.53; Al 0.53 1.63 -2.53; Sc 1.31 0.00 -0.20; Sc -1.99 0.00 -2.58"}}, "deep": {"formation_energy_eV": {"from": "H2O less H2, in the gas", "rev-vdW-DF2": -0.86, "RPBE": -0.28, "BEEF-vdW": -0.59, "r²SCAN+rVV10": -0.83, "range": "0.58 eV, 91% of their mean size", "signs": "agree"}, "energy_over_that_on_the_face_eV": {"rev-vdW-DF2": 1.41, "RPBE": 1.53, "BEEF-vdW": 1.57, "r²SCAN+rVV10": 1.53, "range": "0.16 eV, 11% of their mean size", "signs": "agree"}, "in_rev-vdW-DF2": {"depth_Å": 2.82, "height_over_the_clean_face's_outermost_atoms_Å": -3.17, "nearest_neighbours_Å": {"Al": [1.86, 1.87, 1.87], "Sc": [2.1]}, "bader_charge_e": -1.78, "largest_move_of_a_film_atom_Å": 0.23, "strain_energy_of_the_film_without_its_guests_on_the_structures_mesh_eV": 0.33, "wavenumbers_cm-1": "384 448 460", "it_and_its_neighbours_Å": "O 0.00 0.00 -3.17; Al -0.31 0.00 -5.01; Al 0.58 1.58 -2.36; Al 0.58 -1.57 -2.35; Sc -2.00 0.00 -2.51"}}}, "barriers": {"rates": "By transition-state theory for one atom, at kT/h over the highest in free energy of the top and the two states, with no tunnelling or count of equivalent paths. Only that atom vibrates, harmonically and as in rev-vdW-DF2, with modes under 50 cm⁻¹ raised to that. At a top it has the two modes across its own motion.", "°C": [200, 300, 400], "from the face to the shallow state": {"route": "PET-MAD's route has 2 saddles, of which DFT tried the highest 2. DFT tried the tops of 2 routes.", "inward": {"barrier_eV": {"rev-vdW-DF2": 1.47, "RPBE": 1.66, "BEEF-vdW": 1.63, "r²SCAN+rVV10": 1.68, "range": "0.21 eV, 13% of their mean size"}, "rev-vdW-DF2_zero_point_change_to_the_top_eV": -0.02, "rev-vdW-DF2_prefactor_at_300_°C_per_s": "7.9e+12", "log10_rate_constant_per_s": {"rev-vdW-DF2": [-2.5, 0.2, 2.1], "RPBE": [-4.6, -1.5, 0.7], "BEEF-vdW": [-4.3, -1.2, 0.9], "r²SCAN+rVV10": [-4.7, -1.6, 0.6], "range": [2.2, 1.8, 1.5]}}, "outward": {"barrier_eV": {"rev-vdW-DF2": 0.37, "RPBE": 0.37, "BEEF-vdW": 0.34, "r²SCAN+rVV10": 0.42, "range": "0.08 eV, 21% of their mean size"}, "rev-vdW-DF2_zero_point_change_to_the_top_eV": -0.02, "rev-vdW-DF2_prefactor_at_300_°C_per_s": "7.1e+12", "log10_rate_constant_per_s": {"rev-vdW-DF2": [9.1, 9.8, 10.3], "RPBE": [9.1, 9.8, 10.2], "BEEF-vdW": [9.4, 10.0, 10.5], "r²SCAN+rVV10": [8.6, 9.4, 9.9], "range": [0.8, 0.6, 0.6]}}, "top_in_rev-vdW-DF2": {"depth_Å": 0.7, "height_over_the_clean_face's_outermost_atoms_Å": -0.98, "nearest_neighbours_Å": {"Al": [1.85, 1.85], "Sc": [2.11]}, "bader_charge_e": -1.74, "largest_move_of_a_film_atom_Å": 0.48, "strain_energy_of_the_film_without_its_guests_on_the_structures_mesh_eV": 0.48, "wavenumbers_cm-1": "324 544", "it_and_its_neighbours_Å": "O 0.00 0.00 -0.98; Al 0.64 -1.08 0.37; Al -0.28 0.74 -2.65; Sc -1.90 0.52 -0.23"}, "minima_on_its_two_sides_in_rev-vdW-DF2": {"outer": {"is": "on the face", "depth_Å": -1.15, "eV_against_the_top_on_the_structures_mesh": -1.44}, "inner": {"is": "shallow", "depth_Å": 1.08, "eV_against_the_top_on_the_structures_mesh": -0.12}}}, "from the shallow state to the deep state": {"route": "PET-MAD's route has 1 saddle. DFT tried the tops of 2 routes.", "inward": {"barrier_eV": {"rev-vdW-DF2": 0.45, "RPBE": 0.42, "BEEF-vdW": 0.43, "r²SCAN+rVV10": 0.43, "range": "0.03 eV, 7% of their mean size"}, "rev-vdW-DF2_zero_point_change_to_the_top_eV": -0.02, "rev-vdW-DF2_prefactor_at_300_°C_per_s": "6.2e+12", "log10_rate_constant_per_s": {"rev-vdW-DF2": [8.2, 9.0, 9.6], "RPBE": [8.5, 9.3, 9.8], "BEEF-vdW": [8.4, 9.2, 9.7], "r²SCAN+rVV10": [8.4, 9.2, 9.7], "range": [0.3, 0.3, 0.2]}}, "outward": {"barrier_eV": {"rev-vdW-DF2": 0.14, "RPBE": 0.17, "BEEF-vdW": 0.15, "r²SCAN+rVV10": 0.15, "range": "0.03 eV, 20% of their mean size"}, "rev-vdW-DF2_zero_point_change_to_the_top_eV": -0.02, "rev-vdW-DF2_prefactor_at_300_°C_per_s": "7.2e+12", "log10_rate_constant_per_s": {"rev-vdW-DF2": [11.6, 11.8, 12.0], "RPBE": [11.2, 11.5, 11.7], "BEEF-vdW": [11.5, 11.7, 11.9], "r²SCAN+rVV10": [11.4, 11.7, 11.9], "range": [0.4, 0.3, 0.3]}}, "top_in_rev-vdW-DF2": {"depth_Å": 2.3, "height_over_the_clean_face's_outermost_atoms_Å": -2.79, "nearest_neighbours_Å": {"Al": [1.83, 1.83, 2.08], "Sc": [2.12]}, "bader_charge_e": -1.77, "largest_move_of_a_film_atom_Å": 0.29, "strain_energy_of_the_film_without_its_guests_on_the_structures_mesh_eV": 0.5, "wavenumbers_cm-1": "382 582", "it_and_its_neighbours_Å": "O 0.00 0.00 -2.79; Al 0.44 1.75 -2.48; Al 0.44 -1.75 -2.47; Al -0.34 0.00 -4.85; Sc -2.09 0.00 -2.44"}, "minima_on_its_two_sides_in_rev-vdW-DF2": {"outer": {"is": "shallow", "depth_Å": 1.56, "eV_against_the_top_on_the_structures_mesh": -0.42}, "inner": {"is": "deep", "depth_Å": 2.82, "eV_against_the_top_on_the_structures_mesh": -0.13}}}}, "run_times": ["rev-vdW-DF2 single points on a crystal at several volumes in VASP (4 atoms): 396 s on 16 vCPUs (AMD EPYC).", "RPBE single points on a crystal at several volumes in VASP (4 atoms): 30 s on 16 vCPUs (AMD EPYC).", "BEEF-vdW single points on a crystal at several volumes in VASP (4 atoms): 408 s on 16 vCPUs (AMD EPYC).", "r²SCAN+rVV10 single points on a crystal at several volumes in VASP (4 atoms): 170 s on 16 vCPUs (AMD EPYC).", "a search with the learned potential PET-MAD, 6 runs (72 to 73 atoms): 19 to 1,475 s each on 16 vCPUs (AMD EPYC, Intel Xeon).", "rev-vdW-DF2 relaxation of a slab in VASP, with the learned potential PET-MAD choosing the steps, 12 runs (72 to 73 atoms): 358 to 457 s each on 16 vCPUs (AMD EPYC).", "rev-vdW-DF2 single point on a slab in VASP, with Bader's charges by critic2, 9 runs (72 to 73 atoms): 515 to 749 s each on 16 vCPUs (AMD EPYC, Intel Xeon).", "RPBE, BEEF-vdW and r²SCAN+rVV10 single points on a slab in VASP, 6 runs (72 to 73 atoms): 2,710 to 3,161 s each on 16 vCPUs (AMD EPYC, Intel Xeon).", "rev-vdW-DF2 test for spin in VASP (72 atoms): 769 s on 16 vCPUs (AMD EPYC).", "rev-vdW-DF2 test for spin, force constants of a guest, and single point without it in VASP, 5 runs (73 atoms): 1,353 to 3,366 s each on 16 vCPUs (AMD EPYC).", "rev-vdW-DF2 search for a saddle in VASP, with the learned potential PET-MAD choosing the steps, 4 runs (73 atoms): 746 to 901 s each on 16 vCPUs (AMD EPYC).", "rev-vdW-DF2 relaxations from a saddle's two sides in VASP, with the learned potential PET-MAD choosing the steps, 2 runs (73 atoms): 1,408 to 2,373 s each on 16 vCPUs (AMD EPYC, Intel Xeon).", "rev-vdW-DF2 relaxation of a molecule, and its single points in four functionals, in VASP, 2 runs (2 to 3 atoms): 132 to 209 s each on 16 vCPUs (AMD EPYC)."]}